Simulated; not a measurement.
{"formula": "C14H20N2O10", "space_group": "P-1", "property": "Bader charges", "method": {"name": "r²SCAN+rVV10, with Bader's analysis of the density", "program": "our DFT code", "known_error": "In our tests on over 100 crystals, our DFT code's and VASP's mean charges of an element differed by 0.01 e in the median, and by about 0.3 e at most, in perchlorates, where our DFT code's match a calculation with all the electrons."}, "notes": ["Sites are numbered by element in the order of the structure's list, and are given only where an element's atoms differ by 0.05 e or more.", "A Bader charge is not an oxidation state: in a salt it's usually smaller, and in an alloy it also counts how the atoms share the space.", "Our own script averages the atoms' charges, and gives any maximum of the density on a bond between two like atoms of a non-metal or metalloid to those atoms.", "The remaining notes are on the crystal's structure and ground state.", "In a crystal of molecules, the gap in r²SCAN+rVV10 was typically 35 to 45% narrower than by G₀W₀ in our tests."], "structure": {"cell": {"a": 4.985, "b": 8.177, "c": 9.688, "alpha": 78.17, "beta": 88.42, "gamma": 84.03}, "sites": [["C", "2i", 0.0488, 0.3307, 0.498], ["C", "2i", 0.159, 0.613, 0.4199], ["C", "2i", 0.2138, 0.4425, 0.4156], ["C", "2i", 0.244, 0.155, 0.2541], ["C", "2i", 0.4035, 0.6213, 0.1209], ["C", "2i", 0.4696, 0.2132, 0.3284], ["C", "2i", 0.431, 0.4903, 0.7592], ["H", "2i", 0.0787, 0.197, 0.5002], ["H", "2i", 0.0619, 0.9716, 0.228], ["H", "2i", 0.1793, 0.439, 0.12], ["H", "2i", 0.2257, 0.9365, 0.9367], ["H", "2i", 0.2885, 0.1217, 0.8796], ["H", "2i", 0.2817, 0.7051, 0.3609], ["H", "2i", 0.2662, 0.5564, 0.809], ["H", "2i", 0.3399, 0.4088, 0.7012], ["H", "2i", 0.3455, 0.8095, 0.731], ["H", "2i", 0.4973, 0.1348, 0.4343], ["O", "2i", 0.0995, 0.2536, 0.1676], ["O", "2i", 0.182, 0.0343, 0.8619], ["O", "2i", 0.2143, -0.005, 0.2884], ["O", "2i", 0.2037, 0.5588, 0.0718], ["O", "2i", 0.4586, 0.7634, 0.0682], ["N", "2i", 0.4217, 0.3881, 0.3319]], "relaxed_in": "r²SCAN+rVV10", "starting_structure": "a measured one from the Crystallography Open Database"}, "values": {"mean_charges_e": {"C": 0.64, "H": 0.31, "O": -1.25, "N": -1.27}, "charges_of_unlike_sites_e": {"C1": -0.04, "C2": -0.03, "C3": 0.4, "C4": 1.68, "C5": 1.67, "C6": 0.4, "C7": 0.38, "H1": 0.04, "H2": 0.67, "H3": 0.66, "H4": 0.63, "H5": 0.64, "H6": 0.07, "H7": 0.11, "H8": 0.07, "H9": 0.11, "H10": 0.05}, "mean_basin_volumes_Å3": {"C": 7.7, "H": 4.2, "O": 17.1, "N": 9.9}}, "ground_state": {"method": "r²SCAN+rVV10", "program": "our DFT code", "energy_above_hull_meV_per_atom": 168, "magnetic_order": "none"}, "notes_on_the_results": {"notes": ["The remaining notes are on the crystal's structure and ground state.", "Its volume ends 8% smaller than in the measured structure from which it began. The calculation leaves out thermal and zero-point expansion."]}, "run_times": {"this_property": ["Our DFT code, r²SCAN+rVV10 single point with Bader charges (46 atoms, 112 k-points): 27 s on 16 vCPUs (AMD EPYC)."]}}